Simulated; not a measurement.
{"formula": "K6I5Br", "space_group": "C2/m", "property": "refractive index and optical absorption", "method": {"name": "r²SCAN with spin–orbit coupling, by independent particles, with the shift that would give HSE06's gap without the coupling, and without excitons, local fields or phonons", "program": "dft", "known_error": "In our tests it missed 15 measured gaps of compounds of Tl, Pb or Bi by 0.4 eV on average, mostly too low, and eight refractive indices were 4% too high."}, "notes": ["Each transition is smeared by 0.1 eV, which limits how well an onset is placed.", "The onsets rest on HSE06's gap, which is too narrow in such halides, and leave out excitons, which lower a real edge and so take back part of that error. In our tests on five, that gap lay from 1.5 eV under the measured edge of absorption to 0.3 above it.", "The remaining notes are on the crystal's structure and ground state.", "The gap of a halide in r²SCAN+rVV10 is typically 25 to 35% too narrow, by our tests.", "With spin–orbit coupling a gap in r²SCAN+rVV10 is usually too narrow, so it needn't be nearer the real one than the gap without."], "values": {"refractive_index_at_long_wavelengths": 1.71, "electronic_permittivity": 2.92, "refractive_index_at_589_nm": 1.75, "birefringence_at_long_wavelengths": 0.0, "birefringence_at_589_nm": 0.0, "abbe_number": 28, "onset_of_direct_absorption_at_1_per_μm_eV": 4.77, "onset_above_band_gap_eV": 0.06, "onset_of_direct_absorption_at_10_per_μm_eV": 5.84, "direct_absorption_at_589_nm_per_μm": 0, "efficiency_of_an_ideal_solar_cell_0.5_μm_thick_by_direct_absorption_percent": 0.0}, "structure": {"cell": {"a": 8.491, "b": 14.701, "c": 8.487, "beta": 109.5}, "sites": [["K", "4i", 0.2604, 0, 0.7451], ["K", "8j", 0.2417, 0.3392, 0.7429], ["I", "2a", 0, 0, 0], ["I", "4g", 0, 0.3299, 0], ["I", "4h", 0, 0.1661, 0.5], ["Br", "2d", 0, 0.5, 0.5]], "relaxed_in": "r²SCAN+rVV10", "starting_structure": "a calculated one from the Alexandria database"}, "ground_state": {"method": "r²SCAN+rVV10", "program": "dft", "energy_above_hull_meV_per_atom": 4, "magnetic_order": "none"}, "notes_on_the_results": {"notes": ["Every transition is moved up by 0.37 eV, which without the coupling would make the least direct gap 5.02 eV, as in HSE06. The coupling narrows r²SCAN's least direct gap by 0.30 eV, to 4.34 eV, which the shift makes 4.72 eV. It narrows r²SCAN's band gap by 0.30 eV, and the same change turns the 5.02 eV in HSE06 into 4.72 eV.", "The polarisations' onsets lie close together: their spread, from where one reaches 1 per μm to where all do, is 0.01 eV.", "Up to 12 eV, the mean ε₂, smoothed by 0.1 eV, has peaks of 4.9 at 7.1 eV and 4.6 at 8.7 eV.", "Without the coupling, by the same functional and shift, absorption would reach 1 per μm at 5.05 eV, which is 0.03 eV above its band gap of 5.02 eV; the index at 589 nm would be 1.74; the Abbe number would be 28.3; a film's efficiency would be 0.0%."]}, "run_times": {"this_property": ["r²SCAN single point (12 atoms, 3×3×3 k-mesh): 12 s on 4 vCPUs (Intel Xeon).", "r²SCAN single point (12 atoms, 100 k-points): 11 s on 16 vCPUs (AMD EPYC).", "r²SCAN single point with band energies (12 atoms, 3×3×3 k-mesh, bands at 75 k-points): 18 s on 16 vCPUs (Intel Xeon).", "r²SCAN single point with band energies (12 atoms, 3×3×3 k-mesh, bands at 5 k-points): 13 s on 4 vCPUs (Intel Xeon).", "HSE06 single point with band energies (12 atoms, 18 k-points, bands at 4 k-points): 14 s on 16 vCPUs (AMD EPYC).", "r²SCAN+SOC single point with band energies (12 atoms, 3×3×3 k-mesh, with a search for the band edges over many further k-points): 13 s on 16 vCPUs (AMD EPYC).", "r²SCAN+SOC single point with independent-particle optics (12 atoms, 4×4×4 k-mesh, 8×8×8 k-mesh for the optics, 312 bands): 7.8 min on 16 vCPUs (AMD EPYC).", "r²SCAN single point with independent-particle optics (12 atoms, 4×4×4 k-mesh, 8×8×8 k-mesh for the optics, 156 bands): 36 s on 16 vCPUs (AMD EPYC).", "r²SCAN single point with independent-particle optics (12 atoms, 36 k-points, 156 bands, k·p interpolation between the k-points): 95 s on 4 vCPUs (Intel Xeon).", "Together these used 2.6 vCPU-hours."]}}